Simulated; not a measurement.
{"formula": "IrSe2", "space_group": "Pnma", "property": "relaxed structure and ground state", "method": {"name": "BEEF-vdW", "program": "VASP 6.6.1", "in_general": "The crystal is relaxed with density functional theory in VASP, a plane-wave PAW code, using BEEF-vdW, a nonlocal van der Waals functional that was trained on molecules, solids and surfaces, with spin. DFT starts from a learned potential's guess (PET-MAD or PET-OMat) where that lies near the starting structure, and from the starting structure too where the guess goes far. A few collinear magnetic orders are tried wherever a moment survives, and the relaxation keeps the starting symmetry unless such an order lowers it. All this is at 0 K, for perfectly ordered crystals, without zero-point energy, spin–orbit coupling or a Hubbard U. VASP gives the energies, forces and stresses, and our own optimiser moves the atoms and the cell, with the stress corrected for the finite cutoff."}, "structure": {"cell": {"a": 21.378, "b": 3.813, "c": 6.059}, "sites": [["Ir", "4c", 0.0762, 0.25, 0.0704], ["Ir", "4c", 0.3051, 0.25, 0.0581], ["Se", "4c", 0.1218, 0.25, 0.452], ["Se", "4c", 0.2615, 0.25, 0.6828], ["Se", "4c", 0.3616, 0.25, 0.4277], ["Se", "4c", 0.4912, 0.25, 0.7238]], "relaxed_in": "BEEF-vdW", "starting_structure": "a measured one from the Crystallography Open Database", "before_relaxation": {"space_group": "Pnma", "cell": {"a": 20.94, "b": 3.74, "c": 5.93}, "sites": [["Ir", "4c", 0.076, 0.25, 0.073], ["Ir", "4c", 0.304, 0.25, 0.058], ["Se", "4c", 0.121, 0.25, 0.455], ["Se", "4c", 0.263, 0.25, 0.676], ["Se", "4c", 0.363, 0.25, 0.426], ["Se", "4c", 0.493, 0.25, 0.73]]}}, "values": {"volume_Å3_per_atom": 20.58, "density_g_per_cm3": 9.42, "formation_energy_eV_per_atom": -0.286, "band_gap_eV": 0.0, "magnetic_order": "none"}, "measured": ["Measured at an unlisted temperature: a = 20.940 Å, b = 3.740 Å and c = 5.930 Å (Wyckoff, Crystal Structures, volume 1, 1963; COD 9009096). The relaxed volume is 6.3% larger. In the measured cell, the relaxed fractional coordinates put every atom within 0.06 Å of its measured place."], "notes_on_the_results": {"notes": ["Relaxed IrSe₂: space group Pnma, 24 atoms in the primitive cell, 20.58 Å³ per atom, 9.42 g/cm³", "Neighbours: Ir1 has 6 Se at 2.48 to 2.56 Å [IrSe₆ octahedron, angles 82 to 101°]. Ir2 has 6 Se at 2.46 to 2.55 Å [IrSe₆ octahedron, angles 82 to 100°]. Se1 has 3 Ir (1 at 2.51 and 2 at 2.55 Å). Se2 has 3 Ir (1 at 2.46 and 2 at 2.50 Å) and 1 Se at 2.64 Å. Se3 has 3 Ir (2 at 2.48 and 1 at 2.54 Å) and 1 Se at 2.64 Å. Se4 has 3 Ir (1 at 2.55 and 2 at 2.56 Å). The shortest Ir–Ir distance is 3.81 Å.", "Formation energy: −0.286 eV per atom, from fcc Ir (space group Fm-3m) and trigonal Se (space group P3_121).", "Magnetism: no moments. No lower state came from starting with parallel spins.", "Band gap (BEEF-vdW): none, or under 0.05 eV, as the valence and conduction bands touch or nearly do. They are at most 0.02 eV apart, and the search goes no further. The density of states at the Fermi level, averaged over about 0.1 eV, is 0.08 per eV per atom."]}, "run_times": {"this_calculation": ["VASP, BEEF-vdW single point, 5 runs (24 atoms): from 2.0 min (48 k-points, light settings) to 4.3 min (48 k-points, spin-polarised, light settings) on 32 vCPUs (AMD EPYC), summing to 17 min.", "The learned potential PET-OMat, finite-difference Hessian to precondition DFT's relaxation (24 atoms): 11 s on 4 vCPUs (Intel Xeon).", "VASP, BEEF-vdW relaxation (24 atoms, 20 k-points, 4 steps): 6.2 min on 32 vCPUs (AMD EPYC).", "VASP, BEEF-vdW single point with band energies (24 atoms, 96 k-points, bands at 287 k-points): 22 min on 32 vCPUs (AMD EPYC).", "Together these used 24 vCPU-hours."]}}